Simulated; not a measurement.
{"material": "amorphous SiO₂/largely crystalline HfO₂ with an oxide layer of 75% W and 25% Sr", "family": "dipole layers between amorphous silica and largely crystalline hafnia", "design": {"dopant": "W", "codopant": "Sr", "share": 25}, "added_cations_1e14_per_cm2": {"Sr": 1.81, "W": 5.44}, "method": "Learned potentials made this structure. NEP89 quenched the two films, and PET-MAD relaxed them, and then, with every mass set to 25 u, melted the middle of the stack at 5000 K, held it at 3200 K for 4.5 ps, cooled it to 1400 K in 9 ps and then to 100 K, and relaxed it. r²SCAN at 500 eV (PAW, Γ point, dipole correction) then relaxed it for up to 12 steps, towards 0.12 eV/Å. Atoms tagged 0 stayed where the potentials put them, and those tagged 2 moved as one body. The undoped stacks' and crystalline oxides' values were calculated beforehand in the DFT code, with the same PAW files. A threshold shift is the vacuum step of a blank, which is the same stack with a layer of HfO₂, less this stack's.", "check_against_measurements": "This method missed its check: for six elements, differences between mean shifts were 0.32 V off, where 0.25 was allowed and predicting no change gives 0.44. That supports a large change's direction, and not its size. The other quantities are unchecked. Measured with Sr alone, in other stacks: the most negative of five caps of unknown dose (Kirsch et al., Applied Physics Letters, 2008), whose shifts were 0.25 to 0.6 V in size (Sivasubramani et al., VLSI Symposium 2007). No measured shift was compared for W.", "limits": "There is no silicon channel, gate metal or fixed charge, and the layer was put at the interface by hand. The potentials have no explicit long-range electrostatics. PET-MAD's energies favour large dipoles more than r²SCAN's do, so it probably exaggerates differences between layers. The slab's free faces can set its gap. The melt's height is fixed by an assumed volume for each oxide, which the added thickness mostly repeats.", "note": "This is one small glass. Its step scatters from glass to glass by 0.6 to 1.2 V, depending on the layer, so only the mean of many is a prediction. A state's shares are as the DFT code divides it among the atoms, and another division would give other shares.", "zero_of_the_shifts": "The blank only adds HfO₂ to HfO₂, which should shift nothing, yet its vacuum step lies 0.26 ± 0.05 V from that of the stack with no layer, for an unknown cause. So the zero of these shifts is unsure by about that much, and those from the blank were mostly more negative than the measured ones.", "threshold_shift_of_all_cells_V": {"mean": -0.501, "standard_error": 0.077, "cells": 128, "mean_from_the_stack_with_no_layer": -0.236}, "r2SCAN": {"vacuum_step_hafnia_less_silica_eV": -0.514, "slab_gap_eV": 2.855, "highest_filled_state_shares": {"O": 0.94, "Si": 0.0, "Hf": 0.05, "W": 0.0, "Sr": 0.0}, "lowest_empty_state_shares": {"O": 0.39, "Si": 0.0, "Hf": 0.05, "W": 0.56, "Sr": 0.0}, "threshold_shift_V": -0.233, "largest_force_left_eV_per_angstrom": 0.133, "dopants": {"Sr": {"effective_coordination_number": 5.89, "oxygen_bond_angstrom": 2.566, "share_of_its_oxygens_on_Si": 0.15, "share_of_its_oxygens_on_Hf": 0.46}, "W": {"effective_coordination_number": 4.62, "oxygen_bond_angstrom": 1.846, "share_of_its_oxygens_on_Si": 0.0, "share_of_its_oxygens_on_Hf": 0.67}}, "Si_O_Si_bridges": 48, "oxygens_on_one_Si": 0, "O_O_bonds": 0}, "structure_from_the_learned_potentials": {"cell_angstrom": [10.5, 10.5, 30.0], "elements": "O Si Si O Si Si O O O O O O O O Si Si O Si O O Si O Si O O O O O O O O O Si Si Si Si O Si O O O O O O O O O Si Si Si O O Si O Si Si Si O O Si O Si O O O O O O O O Si O O O O Hf O Hf Hf O O Hf O O Hf O O O O O O O O O Hf O O O O Hf Hf O Hf Hf Hf O O Hf O Hf O O Hf Hf Hf O Hf O Hf Hf O Hf O O O O O O O O O O O O Hf O O Hf O O Hf Hf O O O O W W O O O O O O O W O W O Sr O Sr O O O O O O W O W O", "tags": "0011110101001001111010101000011110000011100111111000010001011110000010012121122121112112222211121212122112222122222112121111111221211112222112121111111111111111111111111111", "positions_angstrom": [[3.792, 8.636, 7.547], [7.759, 6.128, 5.814], [9.853, 1.119, 9.302], [5.61, 9.38, 12.145], [0.086, 8.664, 8.83], [2.123, 9.429, 10.905], [2.529, 9.743, 5.618], [4.098, 5.26, 9.757], [0.84, 8.974, 7.421], [9.66, 7.343, 8.885], [9.82, 1.981, 7.949], [0.315, 0.647, 5.929], [1.178, 8.492, 10.007], [5.934, 2.507, 5.523], [5.158, 8.145, 8.288], [5.9, 0.434, 11.718], [8.091, 3.413, 11.769], [3.19, 1.152, 8.977], [4.642, 1.416, 12.062], [5.305, 6.587, 7.906], [0.867, 1.347, 11.819], [7.894, 6.068, 7.425], [4.849, 5.264, 11.191], [7.062, 10.428, 5.478], [6.51, 3.036, 9.596], [6.581, 5.103, 5.366], [7.075, 1.338, 7.675], [5.059, 8.904, 5.24], [7.426, 7.683, 5.405], [5.095, 8.252, 9.881], [3.148, 8.516, 11.719], [6.131, 0.482, 10.113], [7.476, 4.082, 10.405], [0.003, 4.905, 5.952], [1.467, 10.311, 6.702], [2.9, 5.617, 5.747], [6.392, 8.9, 7.545], [5.436, 4.038, 5.831], [4.195, 3.999, 11.971], [4.836, 6.685, 12.018], [8.607, 1.472, 10.251], [0.161, 3.307, 5.799], [8.515, 2.015, 5.626], [6.459, 5.18, 11.014], [1.256, 10.279, 11.977], [0.649, 1.547, 10.198], [3.226, 2.449, 9.988], [8.488, 1.838, 11.831], [6.1, 1.59, 8.926], [7.073, 1.446, 6.057], [10.377, 5.223, 7.551], [4.625, 1.343, 8.255], [3.629, 8.592, 5.911], [8.638, 4.85, 9.568], [6.535, 8.962, 5.906], [9.963, 1.967, 6.329], [4.356, 5.309, 8.17], [2.119, 2.245, 12.315], [9.2, 5.596, 5.231], [3.549, 2.543, 11.593], [3.052, 10.379, 9.971], [4.701, 8.218, 11.453], [9.737, 10.021, 9.089], [1.372, 5.433, 5.279], [4.016, 4.548, 5.16], [2.956, 5.472, 7.372], [5.168, 4.098, 7.446], [2.117, 0.875, 7.776], [9.936, 1.636, 12.539], [3.246, 7.139, 5.339], [9.157, 5.873, 8.404], [7.267, 0.962, 12.443], [4.22, 7.38, 24.84], [0.453, 5.693, 17.383], [0.723, 10.194, 24.796], [5.93, 10.35, 20.702], [2.184, 0.967, 19.365], [0.722, 3.574, 23.306], [4.223, 8.826, 23.318], [5.786, 3.703, 19.038], [5.974, 4.989, 22.824], [2.404, 5.028, 20.692], [4.123, 1.753, 17.601], [4.272, 8.94, 21.104], [4.222, 3.573, 23.308], [7.818, 6.454, 21.028], [2.035, 7.625, 16.761], [5.974, 10.239, 22.834], [0.722, 4.94, 24.78], [7.72, 10.193, 24.795], [7.724, 4.94, 24.781], [2.472, 4.988, 22.825], [4.062, 6.006, 17.952], [7.734, 9.012, 21.201], [2.559, 10.03, 20.654], [7.72, 2.136, 24.836], [7.443, 8.563, 14.822], [7.72, 7.38, 24.839], [7.642, 2.192, 17.438], [5.971, 6.236, 24.41], [9.573, 5.101, 20.618], [4.22, 2.134, 24.839], [0.722, 8.827, 23.321], [5.779, 8.615, 16.078], [3.76, 2.331, 19.478], [2.473, 2.459, 23.023], [9.472, 7.713, 23.029], [7.722, 8.827, 23.319], [9.471, 10.24, 22.839], [5.858, 4.989, 20.646], [5.971, 7.713, 23.028], [2.471, 10.24, 22.836], [9.471, 6.234, 24.411], [9.47, 0.992, 24.42], [2.472, 6.235, 24.41], [4.17, 6.189, 20.657], [9.367, 10.282, 20.76], [0.722, 2.136, 24.835], [7.86, 2.316, 19.48], [5.971, 0.988, 24.417], [5.83, 6.594, 15.888], [4.282, 7.631, 19.079], [7.823, 4.952, 16.806], [1.613, 7.46, 13.923], [0.64, 3.935, 21.241], [2.509, 3.815, 19.207], [9.31, 3.898, 18.94], [9.471, 2.461, 23.025], [4.226, 10.192, 24.792], [7.631, 8.492, 17.381], [4.223, 4.939, 24.781], [9.429, 8.623, 19.568], [9.48, 6.348, 12.634], [9.516, 1.139, 19.333], [5.723, 5.165, 17.293], [9.473, 4.988, 22.823], [5.97, 2.46, 23.024], [7.721, 3.575, 23.306], [2.472, 7.714, 23.028], [4.243, 3.706, 21.184], [0.619, 7.468, 18.462], [2.472, 0.99, 24.418], [4.224, 0.93, 20.894], [0.722, 7.38, 24.84], [1.711, 10.063, 15.394], [10.299, 8.914, 17.337], [8.921, 8.901, 15.993], [5.892, 1.758, 17.052], [5.602, 3.366, 16.206], [4.574, 8.881, 17.58], [0.798, 6.259, 20.206], [7.627, 1.018, 21.043], [6.412, 6.282, 18.985], [9.07, 6.44, 18.84], [1.253, 4.883, 13.262], [0.187, 6.081, 13.872], [5.98, 0.356, 15.982], [2.371, 8.462, 15.245], [9.671, 5.14, 15.083], [0.572, 0.881, 17.329], [9.214, 0.07, 15.637], [7.452, 6.135, 14.13], [2.336, 8.374, 19.312], [9.882, 7.691, 15.054], [6.143, 1.056, 18.982], [0.7, 9.5, 21.236], [6.176, 8.634, 19.501], [10.22, 3.036, 16.567], [9.572, 4.543, 17.126], [4.114, 8.621, 14.825], [7.792, 7.648, 19.625], [7.742, 3.83, 21.035]]}, "structure_after_r2SCAN": {"cell_angstrom": [10.5, 10.5, 30.0], "elements": "O Si Si O Si Si O O O O O O O O Si Si O Si O O Si O Si O O O O O O O O O Si Si Si Si O Si O O O O O O O O O Si Si Si O O Si O Si Si Si O O Si O Si O O O O O O O O Si O O O O Hf O Hf Hf O O Hf O O Hf O O O O O O O O O Hf O O O O Hf Hf O Hf Hf Hf O O Hf O Hf O O Hf Hf Hf O Hf O Hf Hf O Hf O O O O O O O O O O O O Hf O O Hf O O Hf Hf O O O O W W O O O O O O O W O W O Sr O Sr O O O O O O W O W O", "tags": "0011110101001001111010101000011110000011100111111000010001011110000010012121122121112112222211121212122112222122222112121111111221211112222112121111111111111111111111111111", "positions_angstrom": [[3.792, 8.636, 7.547], [7.759, 6.128, 5.814], [9.82, 1.115, 9.302], [5.537, 9.406, 12.157], [0.044, 8.684, 8.811], [2.103, 9.434, 10.884], [2.529, 9.743, 5.618], [4.061, 5.266, 9.745], [0.84, 8.974, 7.421], [9.642, 7.35, 8.864], [9.82, 1.981, 7.949], [0.315, 0.647, 5.929], [1.11, 8.539, 10.004], [5.934, 2.507, 5.523], [5.158, 8.145, 8.288], [5.859, 0.451, 11.725], [8.07, 3.412, 11.773], [3.186, 1.155, 8.976], [4.61, 1.446, 12.05], [5.305, 6.587, 7.906], [0.842, 1.336, 11.831], [7.894, 6.068, 7.425], [4.793, 5.265, 11.176], [7.062, 10.428, 5.478], [6.5, 3.036, 9.588], [6.581, 5.103, 5.366], [7.075, 1.338, 7.675], [5.059, 8.904, 5.24], [7.426, 7.683, 5.405], [5.135, 8.258, 9.877], [3.124, 8.461, 11.616], [6.114, 0.487, 10.122], [7.462, 4.079, 10.403], [0.003, 4.905, 5.952], [1.467, 10.311, 6.702], [2.9, 5.617, 5.747], [6.392, 8.9, 7.545], [5.436, 4.038, 5.831], [4.121, 4.024, 11.975], [4.827, 6.686, 11.997], [8.581, 1.48, 10.255], [0.161, 3.307, 5.799], [8.515, 2.015, 5.626], [6.402, 5.131, 11.031], [1.291, 10.282, 11.999], [0.621, 1.493, 10.205], [3.197, 2.456, 9.981], [8.461, 1.831, 11.841], [6.099, 1.586, 8.928], [7.073, 1.446, 6.057], [10.377, 5.223, 7.551], [4.625, 1.343, 8.255], [3.629, 8.592, 5.911], [8.614, 4.854, 9.564], [6.535, 8.962, 5.906], [9.963, 1.967, 6.329], [4.356, 5.309, 8.17], [2.075, 2.268, 12.314], [9.2, 5.596, 5.231], [3.501, 2.554, 11.592], [3.047, 10.381, 9.962], [4.688, 8.223, 11.431], [9.668, 10.029, 9.03], [1.372, 5.433, 5.279], [4.016, 4.548, 5.16], [2.956, 5.472, 7.372], [5.168, 4.098, 7.446], [2.117, 0.875, 7.776], [9.902, 1.59, 12.545], [3.246, 7.139, 5.339], [9.157, 5.873, 8.404], [7.224, 0.978, 12.449], [3.692, 7.003, 24.306], [0.089, 5.4, 16.983], [0.195, 9.817, 24.261], [5.41, 10.013, 20.194], [1.71, 0.62, 18.843], [0.194, 3.197, 22.771], [3.695, 8.449, 22.784], [5.203, 3.404, 18.464], [5.447, 4.612, 22.29], [1.88, 4.617, 20.156], [3.6, 1.435, 17.033], [3.742, 8.586, 20.598], [3.694, 3.196, 22.773], [7.283, 6.059, 20.395], [1.472, 7.502, 16.232], [5.446, 9.862, 22.3], [0.194, 4.562, 24.246], [7.192, 9.816, 24.26], [7.196, 4.563, 24.246], [1.945, 4.611, 22.29], [3.471, 5.696, 17.394], [7.228, 8.658, 20.643], [2.05, 9.69, 20.143], [7.192, 1.759, 24.302], [7.123, 8.146, 14.56], [7.192, 7.003, 24.305], [7.088, 1.869, 16.93], [5.443, 5.858, 23.876], [9.049, 4.752, 20.082], [3.692, 1.757, 24.304], [0.194, 8.45, 22.786], [5.236, 8.337, 15.555], [3.314, 1.963, 18.964], [1.945, 2.082, 22.489], [8.944, 7.336, 22.494], [7.194, 8.45, 22.785], [8.943, 9.862, 22.304], [5.357, 4.648, 20.1], [5.443, 7.336, 22.493], [1.944, 9.863, 22.302], [8.943, 5.857, 23.876], [8.942, 0.615, 23.885], [1.944, 5.858, 23.876], [3.648, 5.805, 20.105], [8.866, 9.911, 20.235], [0.194, 1.759, 24.301], [7.35, 1.954, 18.96], [5.444, 0.611, 23.883], [5.237, 6.33, 15.358], [3.763, 7.264, 18.583], [7.275, 4.702, 16.237], [1.24, 7.328, 13.268], [0.107, 3.551, 20.698], [2.009, 3.404, 18.672], [8.781, 3.558, 18.406], [8.943, 2.084, 22.491], [3.698, 9.815, 24.258], [7.225, 8.129, 17.091], [3.695, 4.562, 24.246], [8.975, 8.148, 19.172], [8.901, 6.494, 12.29], [8.998, 0.779, 18.809], [5.139, 4.873, 16.757], [8.945, 4.611, 22.289], [5.442, 2.083, 22.49], [7.193, 3.198, 22.772], [1.945, 7.337, 22.494], [3.736, 3.335, 20.652], [0.141, 7.156, 18.033], [1.944, 0.613, 23.884], [3.708, 0.578, 20.414], [0.194, 7.003, 24.305], [1.197, 10.046, 14.975], [9.83, 8.734, 17.03], [8.535, 8.736, 15.666], [5.355, 1.471, 16.486], [5.091, 3.063, 15.614], [4.171, 8.542, 17.115], [0.297, 5.902, 19.732], [7.114, 0.65, 20.513], [5.852, 5.943, 18.412], [8.59, 6.039, 18.236], [0.507, 4.79, 12.74], [-0.3, 6.151, 13.406], [5.48, 0.058, 15.41], [1.714, 8.394, 14.742], [9.233, 5.384, 14.784], [0.126, 0.854, 16.9], [8.574, -0.063, 15.421], [6.979, 5.725, 13.797], [1.851, 8.024, 18.826], [9.819, 7.981, 14.584], [5.56, 0.771, 18.482], [0.193, 9.167, 20.706], [5.622, 8.248, 19.071], [9.637, 2.965, 15.993], [9.045, 4.444, 16.674], [3.502, 8.49, 14.454], [7.269, 7.343, 19.016], [7.204, 3.444, 20.496]]}, "run_times": ["melt and quench of 2 cells with the learned potential PET-MAD, 64 runs (172 atoms): 2,326 to 5,954 s each on 4 vCPUs (AMD EPYC, Intel Xeon).", "r²SCAN relaxation, 128 runs (172 atoms): 147 to 1,812 s each on 16 vCPUs (AMD EPYC, Intel Xeon).", "HSE06 single point, 4 runs (172 atoms): 486 to 867 s each on 16 vCPUs (AMD EPYC, Intel Xeon)."]}